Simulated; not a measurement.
{"formula": "AlCr4S8", "space_group": "F-43m", "property": "lattice thermal conductivity", "of": {"temperature_K": 300}, "method": {"name": "the phonons' Boltzmann equation with three-phonon, four-phonon and isotope scattering but none by electrons or spins, and wave-like tunnelling between branches, on forces from r²SCAN", "program": "The DFT code, phono3py 4.13 and FourPhonon 1.3, with our own scripts for the force constants", "known_error": "In our test on six metals, against the lattice's part in published calculations that have the electrons' scattering, three came within 15% and three were about 2 to 4 times too high, and four carbides and nitrides that we checked for their high values were 4 to 9 times too high."}, "notes": ["The crystal is taken as perfectly ordered, and any mixing of its elements on one kind of site, as in a solid solution, would usually lower the conductivity, and greatly if their masses differ widely.", "The conductivity is a mean over directions, for the perfect lattice as it is at 0 K, whether or not that survives to this temperature.", "The force constants were fitted to the forces in 60 randomly displaced supercells, without the long-range forces of Born charges, which need a gap.", "The forces are those of the ferromagnetic state that was calculated, at 0 K. Heat that the spins carry is left out, and so is their scattering of phonons. That scattering would lower the lattice's part, above all where the spins are disordered.", "In r²SCAN the crystal has no gap, or one of under 0.1 eV. Heat that electrons carry, which is most of a good metal's, is left out, and so is their scattering of phonons. In our test, InAs, InSb and black phosphorus, whose calculated gaps are under 0.1 eV, came within 13% of their measured conductivities. Cu, TiC and θ-TaN came within 15% of the lattice's part in published calculations that have that scattering, but W was 4 times as high. Al was about 2 to 3.5 times as high as published even without it. TiN, HfN, TaC and NbC, which were checked for their high values, were 4 to 9 times as high as published lattice parts.", "The strongest bonds set the cubic forces' share, which says little of a loosely held atom.", "The carriers' medians are weighted by the heat that each mode carries, and that of the free path needn't be the product of the other two. These medians follow whichever modes still carry the heat, so more scattering can raise them.", "Branches are counted from the lowest at each wavevector.", "The phonons' mesh has 729 wavevectors, and a listed mode's share of the heat is that of all its equivalent wavevectors together. The modes nearest Γ also stand for the longer waves that the mesh misses, so their shares, and those of the lowest frequencies, depend on the mesh.", "Tunnelling between branches is in the conductivity, and is left out of the shares of the heat and of the medians.", "An element's sites are numbered in the order in which the structure lists them.", "The heat capacity and the diffusivity too are the vibrations' alone.", "The supercells' electrons are smeared by 0.2 eV, which weakens any anomaly that comes from the Fermi surface.", "Wavevectors q are in the reciprocal axes of the conventional cell.", "The remaining notes are on the crystal's structure and ground state.", "Without a U, r²SCAN can turn an insulating sulfide or selenide with moments into a metal, as r²SCAN did GaV₄S₈ in our tests, though most such metals had no gap in HSE06 either.", "r²SCAN can give a metal moments that are too large, or that the real one lacks, and can choose the wrong order."], "caution": "Some of these results are doubtful; see the notes after them.", "values": {"conductivity_W_per_m_K": 5.9, "isotopically_pure_conductivity_W_per_m_K": 6.0, "conductivity_in_100_nm_grains_W_per_m_K": 3.7, "frequency_below_which_heat_is_carried_in_100_nm_grains_cm-1": {"50%": 74, "90%": 187}, "percent_of_heat_by_the_lowest_three_branches_in_100_nm_grains": 73, "lattice_thermal_diffusivity_mm2_per_s": 3.0, "isochoric_heat_capacity_MJ_per_m3_K": 1.96, "heat_carriers": {"median_free_path_nm": 48, "median_speed_km_per_s": 2.9, "median_lifetime_ps": 13, "percent_of_heat_capacity_that_carries_half_the_heat": 0.86}, "frequency_below_which_heat_is_carried_cm-1": {"50%": 60, "90%": 157}, "percent_of_heat_by_frequency_cm-1": {"0 to 25": 14, "25 to 50": 28, "50 to 75": 25, "75 to 100": 15, "100 to 125": 5, "125 to 150": 3, "150 to 175": 4, "175 to 200": 2, "200 to 225": 1, "over 225": 4}, "percent_of_heat_by_branch": {"1": 24, "2": 29, "3": 30, "4": 2, "5": 1, "6": 2, "7 to 39": 12}, "modes_that_carry_the_most_heat": [{"branch": 3, "at": "q = (1/9, 1/9, 1/9)", "equivalent_wavevectors": 8, "frequency_cm-1": 39, "speed_km_per_s": 5.8, "lifetime_ps": 43, "percent_of_heat": 8.6}, {"branch": 3, "at": "q = (1/3, 1/9, 1/9)", "equivalent_wavevectors": 24, "frequency_cm-1": 69, "speed_km_per_s": 5.0, "lifetime_ps": 14, "percent_of_heat": 4.2}, {"branch": 3, "at": "q = (2/9, 0, 0)", "equivalent_wavevectors": 6, "frequency_cm-1": 42, "speed_km_per_s": 5.4, "lifetime_ps": 33, "percent_of_heat": 4.0}, {"branch": 1, "at": "q = (2/9, 0, 0)", "equivalent_wavevectors": 6, "frequency_cm-1": 25, "speed_km_per_s": 3.2, "lifetime_ps": 90, "percent_of_heat": 3.8}, {"branch": 2, "at": "q = (2/9, 0, 0)", "equivalent_wavevectors": 6, "frequency_cm-1": 25, "speed_km_per_s": 3.2, "lifetime_ps": 90, "percent_of_heat": 3.8}, {"branch": 1, "at": "q = (1/9, 1/9, 1/9)", "equivalent_wavevectors": 8, "frequency_cm-1": 19, "speed_km_per_s": 2.9, "lifetime_ps": 64, "percent_of_heat": 3.2}, {"branch": 2, "at": "q = (1/9, 1/9, 1/9)", "equivalent_wavevectors": 8, "frequency_cm-1": 19, "speed_km_per_s": 2.9, "lifetime_ps": 64, "percent_of_heat": 3.2}, {"branch": 1, "at": "q = (1/3, 1/9, 1/9)", "equivalent_wavevectors": 24, "frequency_cm-1": 38, "speed_km_per_s": 3.2, "lifetime_ps": 24, "percent_of_heat": 3.0}], "heat_capacity_weighted_anharmonic_linewidth_percent_of_frequency": 0.84, "cubic_forces_at_classical_thermal_displacements_percent_of_harmonic": 18, "four_phonon_percent_of_heat_carrying_phonons_scattering": 9, "tunnelling_percent_of_conductivity": 3}, "structure": {"cell": {"a": 9.875}, "sites": [["Al", "4a", 0, 0, 0], ["Cr", "16e", 0.3823, 0.3823, 0.3823], ["S", "16e", 0.1329, 0.1329, 0.1329], ["S", "16e", 0.6188, 0.6188, 0.6188]], "relaxed_in": "r²SCAN", "starting_structure": "a calculated one from the Alexandria database"}, "ground_state": {"method": "r²SCAN", "program": "dft", "energy_above_hull_meV_per_atom": 21, "magnetic_order": "ferromagnetic"}, "notes_on_the_results": {"notes": ["The conductivity would be 10% higher without four-phonon scattering, and unchanged in the relaxation-time approximation.", "Our own correction for the longest sound waves, which phono3py's mesh samples poorly, gives 13% of the conductivity.", "The grains' walls are taken to scatter every phonon. The conductivity in grains includes 0.16 W/(m K) of tunnelling, which was calculated again with the walls' scattering added to the modes' widths.", "By the fitted force constants, the lowest optical mode at Γ is 129 cm⁻¹, with 61% of its kinetic energy on Cr and 39% on S (28% on S2 and 11% on S1); and the lowest mode of the waves that double the cell, at L, is 70 cm⁻¹, moving the atoms mostly across the wavevector, with 50% of its kinetic energy on S (26% on S2 and 24% on S1) and 47% on Cr. A mode can be low because its atoms are heavy, so these shares needn't show which atom is held most loosely. But a separate calculation by frozen waves gave 92 cm⁻¹ for the lowest optical mode at Γ and 7 cm⁻¹ for the lowest mode of the waves that double the cell. So at least one of the two calculations is off there, and the conductivity may be too.", "In its harmonic spectrum, by frozen waves, a mode at Γ or on the zone's boundary is too soft, beside the calculation's noise, to be sure of its frequency or that it's real.", "The remaining notes are on the crystal's structure and ground state.", "The ground state's Fermi level lies less than 0.1 eV below a gap of about 1.1 eV, with 1 hole between them for every 13 atoms."]}, "run_times": {"this_property": ["Drawing of randomly displaced supercells: 1 s on 4 vCPUs (AMD EPYC).", "r²SCAN single point, 64 runs (spin-polarised): from 23 s (39 atoms, 24 k-points) to 2.5 min (65 atoms, 50 k-points) on 16 vCPUs, summing to 48 min.", "phono3py and FourPhonon, phonon Boltzmann transport with three-phonon scattering and randomly sampled four-phonon processes, after a fit of force constants to given forces (13 atoms, 729 three-phonon q-points): 75 s on 16 vCPUs (AMD EPYC).", "Together these used 13 vCPU-hours."]}}